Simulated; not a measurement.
{"formula": "Y2MoO5", "space_group": "Pnma", "property": "infrared spectrum", "method": {"name": "r²SCAN+U (U = 2.7 eV on Mo), from the harmonic vibrations at Γ and the Born charges, with those charges from Berry phases, and with the electronic permittivity in HSE06", "program": "dft", "known_error": "In our tests of r²SCAN on 200 measured infrared and Raman lines of 41 crystals, half of the frequencies were within 1.6% and nine in ten within 7%, soft ones worst, but no intensity was compared with a measurement; none of those tests was on a magnet."}, "notes": ["In our tests HSE06's electronic permittivity was 5% below the measured one in MnO, and 7 to 25% below PBEsol+U's in four oxides.", "By symmetry, the optical modes are 14Ag + 10B1g + 14B2g + 10B3g, seen in Raman spectra alone; 13B1u + 9B2u + 13B3u, seen in infrared spectra alone; and 10Au, seen in neither.", "Only a few kinds of bond are examined in naming a mode's motion, so it may also stretch others.", "The lines are at their harmonic, transverse frequencies. Stability away from Γ wasn't calculated. Intensities are areas, averaged over directions and for a mole of the formula as it's written. A relative one has the largest as 100, and is null where symmetry forbids the line. Brackets give the direction of the field that is absorbed. Only the main shares of the kinetic energy are given.", "The remaining notes are on the crystal's structure and ground state.", "The gap in r²SCAN+U may be too narrow, but a U on Mo or W can also open a gap in a crystal that is really a metal.", "r²SCAN+U can choose the wrong magnetic order, or give one to a crystal that really has none."], "caution": "The crystal's structure or ground state is in some doubt; see the notes after the results.", "values": {"infrared_active_lines": 35, "strongest_line_cm-1": 360, "its_intensity_km_per_mol": 1937, "total_intensity_km_per_mol": 7143, "highest_polar_longitudinal_frequency_cm-1": 686, "lines": [{"frequency_cm-1": 91, "symmetry": "B1g", "relative_intensity": null, "raman_active": true, "kinetic_energy": "Y 94%"}, {"frequency_cm-1": 100, "symmetry": "Au", "relative_intensity": null, "raman_active": false, "kinetic_energy": "Y 93%"}, {"frequency_cm-1": 111, "symmetry": "Ag", "relative_intensity": null, "raman_active": true, "kinetic_energy": "Y 89%"}, {"frequency_cm-1": 112, "symmetry": "B3g", "relative_intensity": null, "raman_active": true, "kinetic_energy": "Y 93%"}, {"frequency_cm-1": 140, "symmetry": "B2u (∥ b)", "relative_intensity": 0, "raman_active": false, "kinetic_energy": "Y 95%"}, {"frequency_cm-1": 142, "symmetry": "Au", "relative_intensity": null, "raman_active": false, "kinetic_energy": "Y 54%, Mo 35%"}, {"frequency_cm-1": 145, "symmetry": "Au", "relative_intensity": null, "raman_active": false, "kinetic_energy": "Y 85%"}, {"frequency_cm-1": 146, "symmetry": "B1g", "relative_intensity": null, "raman_active": true, "kinetic_energy": "Y 96%"}, {"frequency_cm-1": 148, "symmetry": "B1u (∥ c)", "relative_intensity": 0, "raman_active": false, "kinetic_energy": "Y 64%, Mo 26%"}, {"frequency_cm-1": 150, "symmetry": "B3u (∥ a)", "relative_intensity": 0, "raman_active": false, "kinetic_energy": "Mo 62%, O 22%, Y 15%"}, {"frequency_cm-1": 163, "symmetry": "B3g", "relative_intensity": null, "raman_active": true, "kinetic_energy": "Y 78%, O 16%"}, {"frequency_cm-1": 170, "symmetry": "Au", "relative_intensity": null, "raman_active": false, "kinetic_energy": "Y 59%, Mo 34%"}, {"frequency_cm-1": 171, "symmetry": "B2u (∥ b)", "relative_intensity": 4, "raman_active": false, "kinetic_energy": "Y 51%, Mo 42%"}, {"frequency_cm-1": 188, "symmetry": "B2g", "relative_intensity": null, "raman_active": true, "kinetic_energy": "Mo 61%, O 21%, Y 17%"}, {"frequency_cm-1": 198, "symmetry": "Ag", "relative_intensity": null, "raman_active": true, "kinetic_energy": "Mo 81%, O 16%"}, {"frequency_cm-1": 201, "symmetry": "B1g", "relative_intensity": null, "raman_active": true, "kinetic_energy": "Y 99%"}, {"frequency_cm-1": 207, "symmetry": "B1u (∥ c)", "relative_intensity": 4, "raman_active": false, "kinetic_energy": "Y 47%, Mo 39%"}, {"frequency_cm-1": 214, "symmetry": "B2g", "relative_intensity": null, "raman_active": true, "kinetic_energy": "Mo 64%, Y 26%"}, {"frequency_cm-1": 215, "symmetry": "B1u (∥ c)", "relative_intensity": 8, "raman_active": false, "kinetic_energy": "Mo 42%, Y 41%, O 17%"}, {"frequency_cm-1": 217, "symmetry": "B3g", "relative_intensity": null, "raman_active": true, "kinetic_energy": "Y 84%"}, {"frequency_cm-1": 218, "symmetry": "B3u (∥ a)", "relative_intensity": 21, "raman_active": false, "kinetic_energy": "Y 41%, Mo 32%, O 26%"}, {"frequency_cm-1": 218, "symmetry": "B2g", "relative_intensity": null, "raman_active": true, "kinetic_energy": "Y 61%, Mo 26%"}, {"frequency_cm-1": 224, "symmetry": "Ag", "relative_intensity": null, "raman_active": true, "kinetic_energy": "Mo 52%, Y 41%"}, {"frequency_cm-1": 236, "symmetry": "Ag", "relative_intensity": null, "raman_active": true, "kinetic_energy": "Y 90%"}, {"frequency_cm-1": 236, "symmetry": "B2u (∥ b)", "relative_intensity": 0, "raman_active": false, "kinetic_energy": "Y 96%"}, {"frequency_cm-1": 240, "symmetry": "B1g", "relative_intensity": null, "raman_active": true, "kinetic_energy": "O 85%"}, {"frequency_cm-1": 254, "symmetry": "Ag", "relative_intensity": null, "raman_active": true, "kinetic_energy": "Y 59%, Mo 34%"}, {"frequency_cm-1": 258, "symmetry": "Au", "relative_intensity": null, "raman_active": false, "kinetic_energy": "O 93%"}, {"frequency_cm-1": 258, "symmetry": "B3g", "relative_intensity": null, "raman_active": true, "kinetic_energy": "O 82%, Y 15%"}, {"frequency_cm-1": 261, "symmetry": "B3u (∥ a)", "relative_intensity": 2, "raman_active": false, "kinetic_energy": "Y 79%, O 15%"}, {"frequency_cm-1": 263, "symmetry": "B2g", "relative_intensity": null, "raman_active": true, "kinetic_energy": "Y 93%"}, {"frequency_cm-1": 267, "symmetry": "B1u (∥ c)", "relative_intensity": 5, "raman_active": false, "kinetic_energy": "Y 88%"}, {"frequency_cm-1": 290, "symmetry": "B1g", "relative_intensity": null, "raman_active": true, "kinetic_energy": "Mo 77%, O 23%"}, {"frequency_cm-1": 292, "symmetry": "B2u (∥ b)", "relative_intensity": 2, "raman_active": false, "kinetic_energy": "O 97%"}, {"frequency_cm-1": 292, "symmetry": "Ag", "relative_intensity": null, "raman_active": true, "kinetic_energy": "O 80%"}, {"frequency_cm-1": 298, "symmetry": "B3g", "relative_intensity": null, "raman_active": true, "kinetic_energy": "Mo 41%, O 38%, Y 21%"}, {"frequency_cm-1": 298, "symmetry": "B2g", "relative_intensity": null, "raman_active": true, "kinetic_energy": "Y 69%, Mo 18%"}, {"frequency_cm-1": 302, "symmetry": "B3u (∥ a)", "relative_intensity": 1, "raman_active": false, "kinetic_energy": "Y 69%, O 29%"}, {"frequency_cm-1": 311, "symmetry": "B2g", "relative_intensity": null, "raman_active": true, "kinetic_energy": "O 83%"}, {"frequency_cm-1": 318, "symmetry": "B1u (∥ c)", "relative_intensity": 18, "raman_active": false, "kinetic_energy": "O 92%"}, {"frequency_cm-1": 336, "symmetry": "B3u (∥ a)", "relative_intensity": 7, "raman_active": false, "kinetic_energy": "O 63%, Y 31%"}, {"frequency_cm-1": 350, "symmetry": "B3g", "relative_intensity": null, "raman_active": true, "kinetic_energy": "O 74%, Mo 18%"}, {"frequency_cm-1": 350, "symmetry": "Au", "relative_intensity": null, "raman_active": false, "kinetic_energy": "O 96%"}, {"frequency_cm-1": 350, "symmetry": "Ag", "relative_intensity": null, "raman_active": true, "kinetic_energy": "O 98%", "motion": "stretches Mo–O"}, {"frequency_cm-1": 354, "symmetry": "B2g", "relative_intensity": null, "raman_active": true, "kinetic_energy": "O 89%"}, {"frequency_cm-1": 357, "symmetry": "B3u (∥ a)", "relative_intensity": 2, "raman_active": false, "kinetic_energy": "O 83%, Mo 15%", "motion": "stretches Mo–O"}, {"frequency_cm-1": 358, "symmetry": "B1g", "relative_intensity": null, "raman_active": true, "kinetic_energy": "O 95%"}, {"frequency_cm-1": 360, "symmetry": "B1u (∥ c)", "relative_intensity": 51, "raman_active": false, "kinetic_energy": "O 75%, Mo 24%", "motion": "stretches Mo–O"}, {"frequency_cm-1": 360, "symmetry": "B2u (∥ b)", "relative_intensity": 100, "raman_active": false, "kinetic_energy": "O 81%"}, {"frequency_cm-1": 360, "symmetry": "Ag", "relative_intensity": null, "raman_active": true, "kinetic_energy": "O 87%"}, {"frequency_cm-1": 365, "symmetry": "B2g", "relative_intensity": null, "raman_active": true, "kinetic_energy": "O 95%", "motion": "stretches Mo–O"}, {"frequency_cm-1": 374, "symmetry": "B3u (∥ a)", "relative_intensity": 53, "raman_active": false, "kinetic_energy": "O 73%, Mo 24%"}, {"frequency_cm-1": 378, "symmetry": "B1u (∥ c)", "relative_intensity": 10, "raman_active": false, "kinetic_energy": "O 94%"}, {"frequency_cm-1": 383, "symmetry": "Au", "relative_intensity": null, "raman_active": false, "kinetic_energy": "O 94%"}, {"frequency_cm-1": 391, "symmetry": "B2u (∥ b)", "relative_intensity": 11, "raman_active": false, "kinetic_energy": "O 97%"}, {"frequency_cm-1": 393, "symmetry": "B1u (∥ c)", "relative_intensity": 4, "raman_active": false, "kinetic_energy": "O 94%"}, {"frequency_cm-1": 397, "symmetry": "Ag", "relative_intensity": null, "raman_active": true, "kinetic_energy": "O 98%"}, {"frequency_cm-1": 399, "symmetry": "B2u (∥ b)", "relative_intensity": 0, "raman_active": false, "kinetic_energy": "O 99%"}, {"frequency_cm-1": 406, "symmetry": "B3u (∥ a)", "relative_intensity": 16, "raman_active": false, "kinetic_energy": "O 90%", "motion": "stretches Mo–O"}, {"frequency_cm-1": 414, "symmetry": "Ag", "relative_intensity": null, "raman_active": true, "kinetic_energy": "O 96%", "motion": "stretches Mo–O"}, {"frequency_cm-1": 415, "symmetry": "B3g", "relative_intensity": null, "raman_active": true, "kinetic_energy": "O 91%"}, {"frequency_cm-1": 423, "symmetry": "B2g", "relative_intensity": null, "raman_active": true, "kinetic_energy": "O 87%", "motion": "stretches Mo–O"}, {"frequency_cm-1": 423, "symmetry": "B1g", "relative_intensity": null, "raman_active": true, "kinetic_energy": "O 96%"}, {"frequency_cm-1": 437, "symmetry": "B1u (∥ c)", "relative_intensity": 8, "raman_active": false, "kinetic_energy": "O 99%"}, {"frequency_cm-1": 444, "symmetry": "Ag", "relative_intensity": null, "raman_active": true, "kinetic_energy": "O 96%", "motion": "stretches Mo–O"}, {"frequency_cm-1": 446, "symmetry": "Au", "relative_intensity": null, "raman_active": false, "kinetic_energy": "O 90%", "motion": "stretches Mo–O"}, {"frequency_cm-1": 455, "symmetry": "B3g", "relative_intensity": null, "raman_active": true, "kinetic_energy": "O 88%"}, {"frequency_cm-1": 459, "symmetry": "B3u (∥ a)", "relative_intensity": 1, "raman_active": false, "kinetic_energy": "O 96%"}, {"frequency_cm-1": 463, "symmetry": "B2u (∥ b)", "relative_intensity": 15, "raman_active": false, "kinetic_energy": "O 93%", "motion": "stretches Mo–O"}, {"frequency_cm-1": 477, "symmetry": "B1g", "relative_intensity": null, "raman_active": true, "kinetic_energy": "O 98%"}, {"frequency_cm-1": 481, "symmetry": "B1u (∥ c)", "relative_intensity": 1, "raman_active": false, "kinetic_energy": "O 96%", "motion": "stretches Mo–O"}, {"frequency_cm-1": 485, "symmetry": "B3u (∥ a)", "relative_intensity": 12, "raman_active": false, "kinetic_energy": "O 93%", "motion": "stretches Mo–O"}, {"frequency_cm-1": 489, "symmetry": "B2g", "relative_intensity": null, "raman_active": true, "kinetic_energy": "O 96%"}, {"frequency_cm-1": 507, "symmetry": "B3g", "relative_intensity": null, "raman_active": true, "kinetic_energy": "O 99%", "motion": "stretches Mo–O"}, {"frequency_cm-1": 508, "symmetry": "B3u (∥ a)", "relative_intensity": 0, "raman_active": false, "kinetic_energy": "O 88%", "motion": "stretches Mo–O"}, {"frequency_cm-1": 508, "symmetry": "Au", "relative_intensity": null, "raman_active": false, "kinetic_energy": "O 98%", "motion": "stretches Mo–O"}, {"frequency_cm-1": 512, "symmetry": "B1g", "relative_intensity": null, "raman_active": true, "kinetic_energy": "O 96%", "motion": "stretches Mo–O"}, {"frequency_cm-1": 517, "symmetry": "B2g", "relative_intensity": null, "raman_active": true, "kinetic_energy": "O 96%", "motion": "stretches Mo–O"}, {"frequency_cm-1": 517, "symmetry": "B2u (∥ b)", "relative_intensity": 4, "raman_active": false, "kinetic_energy": "O 99%", "motion": "stretches Mo–O"}, {"frequency_cm-1": 523, "symmetry": "B1u (∥ c)", "relative_intensity": 0, "raman_active": false, "kinetic_energy": "O 98%"}, {"frequency_cm-1": 530, "symmetry": "Ag", "relative_intensity": null, "raman_active": true, "kinetic_energy": "O 100%"}, {"frequency_cm-1": 532, "symmetry": "Au", "relative_intensity": null, "raman_active": false, "kinetic_energy": "O 100%"}, {"frequency_cm-1": 537, "symmetry": "B2g", "relative_intensity": null, "raman_active": true, "kinetic_energy": "O 99%", "motion": "stretches Mo–O"}, {"frequency_cm-1": 552, "symmetry": "Ag", "relative_intensity": null, "raman_active": true, "kinetic_energy": "O 99%", "motion": "stretches Mo–O"}, {"frequency_cm-1": 581, "symmetry": "B3g", "relative_intensity": null, "raman_active": true, "kinetic_energy": "O 99%", "motion": "stretches Mo–O"}, {"frequency_cm-1": 582, "symmetry": "B2g", "relative_intensity": null, "raman_active": true, "kinetic_energy": "O 98%"}, {"frequency_cm-1": 613, "symmetry": "B3u (∥ a)", "relative_intensity": 0, "raman_active": false, "kinetic_energy": "O 100%"}, {"frequency_cm-1": 616, "symmetry": "B1u (∥ c)", "relative_intensity": 0, "raman_active": false, "kinetic_energy": "O 89%", "motion": "stretches Mo–O"}, {"frequency_cm-1": 617, "symmetry": "B1g", "relative_intensity": null, "raman_active": true, "kinetic_energy": "O 96%", "motion": "stretches Mo–O"}, {"frequency_cm-1": 630, "symmetry": "B2g", "relative_intensity": null, "raman_active": true, "kinetic_energy": "O 96%", "motion": "stretches Mo–O"}, {"frequency_cm-1": 636, "symmetry": "Ag", "relative_intensity": null, "raman_active": true, "kinetic_energy": "O 100%", "motion": "stretches Mo–O"}, {"frequency_cm-1": 640, "symmetry": "B3u (∥ a)", "relative_intensity": 0, "raman_active": false, "kinetic_energy": "O 98%", "motion": "stretches Mo–O"}, {"frequency_cm-1": 661, "symmetry": "B1u (∥ c)", "relative_intensity": 4, "raman_active": false, "kinetic_energy": "O 95%", "motion": "stretches Mo–O"}]}, "structure": {"cell": {"a": 9.566, "b": 6.512, "c": 5.84}, "sites": [["Y", "8d", 0.1735, 0.001, 0.0286], ["Mo", "4c", 0.4994, 0.25, 0.9444], ["O", "4c", 0.0037, 0.25, 0.9309], ["O", "4c", 0.1832, 0.25, 0.3392], ["O", "4c", 0.2918, 0.25, 0.8188], ["O", "8d", 0.0901, 0.5306, 0.6562]], "relaxed_in": "r²SCAN+U (U = 2.7 eV on Mo)", "starting_structure": "a calculated one from the Alexandria database"}, "ground_state": {"method": "r²SCAN+U", "program": "dft", "energy_above_hull_meV_per_atom": 33, "magnetic_order": "ferromagnetic", "kind_of_order_is_decided_in_this_method": false}, "notes_on_the_results": {"notes": ["The Born charges, as means over directions and each element's atoms, are 3.92 for Y, 4.27 for Mo and −2.42 for O. A line's dipole needn't follow from the mean Born charges, since their principal values run from −3.19 to −1.62 for O.", "The remaining notes are on the crystal's structure and ground state.", "The magnetic order is undecided, since the lowest states are too close to rank with confidence.", "The gap depends on the order: in r²SCAN+U and on the same k-points, another state, with opposed spins and no net moment, has a gap that is 0.46 eV wider.", "A U works against bonds between atoms of Mo or W, and favours moments in their place. In this crystal, atoms of Mo or W have moments, and their polyhedra share edges or faces. Not all such neighbours really bond. But if these do, their moments, their couplings and the gap may be false, and a form with shorter bonds may be more stable. An oxide may also seem much more stable than it is: of 36 with such moments, the U lowered the energy above the hull in 28, and by over 100 meV per atom in 11."]}, "run_times": {"this_property": ["r²SCAN+U finite-difference Γ-point phonons with their ground state (32 atoms, 54 k-points, spin-polarised): 10 min on 16 vCPUs (AMD EPYC).", "r²SCAN+U single point with Berry-phase polarisation, 29 runs (32 atoms, 75 k-points, spin-polarised): 19 to 71 s each on 16 vCPUs, summing to 22 min.", "HSE06 single point (32 atoms, 18 k-points, spin-polarised): 3.5 min on 16 vCPUs (AMD EPYC).", "HSE06 DFPT permittivity and Born charges with their ground state (32 atoms, 18 k-points, further k-points of its own for the field's response, spin-polarised): 6.7 min on 32 vCPUs (AMD EPYC).", "Together these used 13 vCPU-hours."]}}